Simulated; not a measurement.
{"reaction": "Ta(NEt)(OtBu)3 → Ta(NEt)(OH)(OtBu)2 + Me2C=CH2", "what": "Loss of an alkene from OtBu in tris(tert-butoxo)(ethylimido)tantalum, in the gas", "ligands": {"NEt": "ethylimido", "OtBu": "tert-butoxo", "OH": "hydroxo"}, "about": "Each species is calculated as one uncharged molecule in vacuum, in its lowest form found, whatever its form in a real solid, liquid or vapour. Molecules are chosen to fill series, and some have never been made.", "series": ["Loss of an alkene from OtBu in Ta(OtBu)3Z (Z doubly bound), in the gas"], "method": {"program": "The DFT code, in Gaussian basis sets, with all electrons and scalar relativity (X2C).", "structures": "Shapes, conformers and spins were searched with the learned potential OrbMol-v2. The lowest few of each spin were then relaxed in PBE0-D3(BJ), which also gave the harmonic vibrations. That used x2c-TZVPPall on C and H, and the energies' basis on other atoms.", "energies": "Single points on those structures, each with a search for lower electronic states, in x2c-TZVPPall (quadruple zeta from K on) with added diffuse functions, and with no counterpoise correction. Open shells are unrestricted, and so is a singlet where that lowers it. Each species has the spin that is lowest in ωB97M-V, which is the main method. ωB97M(2) is a double hybrid.", "thermal_terms": "An ideal gas at 1 bar, of rigid rotors with PBE0-D3(BJ)'s unscaled harmonic vibrations. The entropy of modes under about 100 cm⁻¹ is damped by Grimme's formula. Only one conformer counts, so entropies and free energies of floppy molecules are rough. All the methods share these terms, and the spin–orbit shift.", "charges_and_bond_orders": "Intrinsic charges and spin populations come from the DFT code's own form of intrinsic atomic orbitals, and bond orders are Wiberg–Mayer indices in similar orbitals.", "spin_orbit_coupling": "Its shift is that of self-consistent two-component PBE0, in a triple-zeta basis with spin–orbit core potentials on heavy atoms. A light degenerate radical has its first-order lowering instead, and a free F, Cl or Br atom has its hydride's shift plus that lowering (an atom's from the DFT code's built-in PBE atom)."}, "check_against_measurements": "This kind of step is unchecked, as the check had no such case. On 16 measured enthalpies of reductive elimination (of H2, CH4, SiH4 or a halogen, mostly from groups 13 and 14), ωB97M-V is off by a mean of 11 kJ/mol (3.7%), and passes the marks that were set beforehand.", "check_of_the_search": "Of 139 random reactions that were searched again, with 2.5 times the effort and other random starts, 0 of 263 species and 2 of 32 saddles came out over 4 kJ/mol lower. The largest fall in a barrier was 41 kJ/mol (13%). The reaction enthalpies moved by a mean of 0.1 kJ/mol (0.04%). That leaves out 1 whose repeat hadn't ended.", "products_less_reactants": {"enthalpy_at_298_K_kJ_per_mol": {"ωB97M-V": 77.0, "PBE0-D3(BJ)": 81.0, "r²SCAN-D4": 77.8, "ωB97M(2)": 82.3}, "agreement": "The 4 values agree on its sign. They span 5 kJ/mol, or 7% of ωB97M-V's.", "its_parts_kJ_per_mol": {"ωB97M-V electronic energy": 86.9, "spin–orbit shift": 0.1, "PBE0-D3(BJ) zero-point energy": -11.6, "heating to 298 K": 1.6}, "PBE0-D3(BJ)_entropy_at_298_K_J_per_mol_K": 189, "ωB97M-V_Gibbs_energy_at_1_bar_kJ_per_mol": {"298 K": 21, "500 K": -21, "700 K": -62}, "D3(BJ)_dispersion's_part_of_PBE0's_value_kJ_per_mol": 20.2}, "barrier": {"path": "One step, in the reactant's spin, in which a hydrogen moves from the alkyl group's second carbon to the ligand's donor atom, whose bond to that group breaks. No other mechanism was searched, and one may be faster.", "search": "It's the lowest found in 48 tries with the learned potential OrbMol-v2, refined in PBE0-D3(BJ). Only the potential's own saddle, which lies close by, was followed downhill to both sides.", "check_against_measurements": "This kind of step is unchecked, as the check had no such case. A check on 9 measured activation energies (of β-hydride elimination from alkyls of B, Al and Ga, and of the decay of SiH4, Si2H6 and GeH4) missed its marks, as only 5 gave a saddle in PBE0. With ωB97M-V added for such saddles, 9 of the same cases give one, and ωB97M-V is off by a mean of 10 kJ/mol (6.3%), and most on Si2H6, whose saddle lies under its products. Its changes between like molecules are 83% off, and too few are clear for a verdict.", "from_the_separate_reactants_to_the_saddle_without_tunnelling": {"enthalpy_at_298_K_kJ_per_mol": {"ωB97M-V": 236.7, "PBE0-D3(BJ)": 229.5, "r²SCAN-D4": 212.7, "ωB97M(2)": 239.5}, "agreement": "The 4 values agree on its sign. They span 27 kJ/mol, or 11% of ωB97M-V's.", "its_parts_kJ_per_mol": {"ωB97M-V electronic energy": 256.5, "spin–orbit shift": -0.2, "PBE0-D3(BJ) zero-point energy": -20.9, "heating to 298 K": 1.3}, "PBE0-D3(BJ)_entropy_at_298_K_J_per_mol_K": 12, "ωB97M-V_Gibbs_energy_at_1_bar_kJ_per_mol": {"298 K": 233, "500 K": 231, "700 K": 229}, "D3(BJ)_dispersion's_part_of_PBE0's_value_kJ_per_mol": -2.3}, "saddle_in_PBE0-D3(BJ)": {"imaginary_wavenumber_cm⁻¹": 1365, "breaking": [{"bond": "C–H", "length_Å": 1.237, "order": 0.52}, {"bond": "O–C", "length_Å": 2.263, "order": 0.18}], "forming": [{"bond": "O–H", "length_Å": 1.463, "order": 0.22}], "moving_hydrogen's_intrinsic_charge_e": 0.33, "centre's_intrinsic_charge_e": 1.59, "atoms_Å": "Ta 0.000 0.000 0.000; C 1.941 3.522 -0.496; C 0.520 3.170 -0.077; N 0.286 1.774 -0.013; H 2.163 3.098 -1.477; H 2.080 4.605 -0.547; H 2.661 3.116 0.217; H -0.180 3.639 -0.786; H 0.315 3.648 0.895; C -1.201 1.006 -3.281; C -0.276 -0.192 -3.122; C 1.155 0.191 -3.475; C -0.748 -1.355 -3.980; O -0.310 -0.622 -1.776; H -0.872 1.816 -2.627; H -2.221 0.731 -3.008; H -1.203 1.366 -4.312; H 1.233 0.510 -4.516; H 1.820 -0.661 -3.322; H 1.489 1.010 -2.834; H -0.095 -2.217 -3.836; H -0.743 -1.087 -5.039; H -1.762 -1.642 -3.698; C 3.687 -0.212 0.086; C 2.814 -0.717 1.226; C 3.315 -2.061 1.732; C 2.771 0.300 2.359; O 1.502 -0.914 0.740; H 4.717 -0.060 0.416; H 3.688 -0.933 -0.732; H 3.299 0.737 -0.289; H 2.664 -2.430 2.526; H 4.331 -1.978 2.123; H 3.313 -2.791 0.920; H 2.133 -0.065 3.166; H 2.362 1.244 1.993; H 3.770 0.482 2.761; C -1.319 1.614 3.149; C -2.532 1.207 2.411; C -3.302 0.106 2.837; C -2.985 2.084 1.314; O -1.483 -0.272 1.057; H -0.550 1.971 2.464; H -1.607 2.443 3.809; H -0.930 0.806 3.766; H -2.569 -0.463 2.019; H -3.099 -0.303 3.820; H -4.324 0.037 2.482; H -3.389 2.995 1.773; H -2.142 2.365 0.682; H -3.769 1.620 0.719"}}, "rates": {"method": "Transition-state theory for this one path, with no tunnelling or recrossing. It's capped where the step or its reverse would outrun the collisions of hard spheres 5 Å across. It's the forward rate alone, in the high-pressure limit, so a small molecule at a reactor's pressure can be far slower, and a surface far faster. The rates aren't checked against measurements, and an error of 10 kJ/mol changes one 8-fold at 300 °C. The methods share their entropies, whose error can be tenfold too, and isn't in the spread.", "200 °C": {"log10_of_the_rate_per_s": {"ωB97M-V": -12.6, "PBE0-D3(BJ)": -11.8, "r²SCAN-D4": -9.9, "ωB97M(2)": -12.9}, "spread_across_methods_in_powers_of_ten": 3.0, "in_ωB97M-V": {"set_by": "the saddle", "ΔH_kJ_per_mol": 237, "log10_of_the_prefactor_of_exp(−ΔH/RT)_per_s": 13.6}}, "300 °C": {"log10_of_the_rate_per_s": {"ωB97M-V": -7.9, "PBE0-D3(BJ)": -7.3, "r²SCAN-D4": -5.7, "ωB97M(2)": -8.2}, "spread_across_methods_in_powers_of_ten": 2.4, "in_ωB97M-V": {"set_by": "the saddle", "ΔH_kJ_per_mol": 237, "log10_of_the_prefactor_of_exp(−ΔH/RT)_per_s": 13.7}}, "400 °C": {"log10_of_the_rate_per_s": {"ωB97M-V": -4.7, "PBE0-D3(BJ)": -4.1, "r²SCAN-D4": -2.8, "ωB97M(2)": -4.9}, "spread_across_methods_in_powers_of_ten": 2.1, "in_ωB97M-V": {"set_by": "the saddle", "ΔH_kJ_per_mol": 238, "log10_of_the_prefactor_of_exp(−ΔH/RT)_per_s": 13.8}}}, "species": [{"species": "Ta(NEt)(OtBu)3", "name": "tris(tert-butoxo)(ethylimido)tantalum", "formula": "C14H32NO3Ta", "spin": "singlet", "starts_relaxed": {"by the learned potential": 48, "by DFT, until clearly higher": 2}, "in_PBE0-D3(BJ)": {"bonds_to_the_centre": [{"ligand": "NEt", "count": 1, "distances_Å": {"Ta–N": 1.771}, "bond_order": 1.95, "relaxed_force_constant_N_per_m": 751, "ligand's_intrinsic_charge_e": -0.51}, {"ligand": "OtBu", "count": 3, "distances_Å": {"Ta–O": 1.895}, "bond_order": 0.94, "relaxed_force_constant_N_per_m": 393, "ligand's_intrinsic_charge_e": -0.36}], "angles_degrees": {"N–Ta–O": [109, 111], "O–Ta–O": [109, 110]}, "centre's_charge_e": {"intrinsic": 1.6, "Bader": 2.75}, "dipole_moment_D": 1.08, "highest_filled_level_eV": -6.73, "orbital_gap_eV": 6.44, "zero_point_energy_kJ_per_mol": 1176.0, "entropy_at_298_K_J_per_mol_K": 733, "strongest_harmonic_infrared_bands_[cm⁻¹,km/mol]": [[1021, 948], [1213, 503], [1382, 284], [3046, 131], [3135, 352]], "atoms_Å": "Ta 0.000 0.000 0.000; C 1.556 3.620 -0.933; C 0.149 3.122 -0.638; N 0.103 1.735 -0.344; H 1.981 3.084 -1.784; H 1.550 4.687 -1.165; H 2.209 3.460 -0.074; H -0.496 3.341 -1.500; H -0.267 3.695 0.202; C -1.863 0.209 -3.100; C -0.635 -0.682 -2.987; C 0.580 -0.001 -3.599; C -0.883 -2.033 -3.637; O -0.376 -0.923 -1.612; H -1.680 1.162 -2.599; H -2.722 -0.272 -2.629; H -2.106 0.406 -4.146; H 0.425 0.190 -4.662; H 1.464 -0.632 -3.484; H 0.766 0.951 -3.097; H -0.008 -2.674 -3.520; H -1.091 -1.918 -4.702; H -1.736 -2.526 -3.167; C 3.685 0.239 -0.109; C 2.936 -0.248 1.122; C 3.607 -1.479 1.710; C 2.827 0.857 2.162; O 1.628 -0.633 0.732; H 4.704 0.535 0.146; H 3.731 -0.553 -0.858; H 3.172 1.099 -0.543; H 3.043 -1.841 2.571; H 4.624 -1.248 2.033; H 3.651 -2.276 0.967; H 2.272 0.501 3.032; H 2.299 1.714 1.741; H 3.816 1.182 2.491; C -3.166 -0.591 2.785; C -2.399 0.426 1.957; C -3.317 1.120 0.962; C -1.709 1.446 2.851; O -1.406 -0.289 1.236; H -2.491 -1.105 3.471; H -3.950 -0.103 3.369; H -3.629 -1.334 2.135; H -3.781 0.385 0.302; H -4.107 1.669 1.478; H -2.745 1.822 0.353; H -2.439 2.011 3.433; H -1.030 0.943 3.542; H -1.131 2.145 2.243"}}, {"species": "Ta(NEt)(OH)(OtBu)2", "name": "bis(tert-butoxo)(ethylimido)(hydroxo)tantalum", "formula": "C10H24NO3Ta", "spin": "singlet", "starts_relaxed": {"by the learned potential": 48, "by DFT, until clearly higher": 2}, "in_PBE0-D3(BJ)": {"bonds_to_the_centre": [{"ligand": "NEt", "count": 1, "distances_Å": {"Ta–N": 1.769}, "bond_order": 1.97, "relaxed_force_constant_N_per_m": 762, "ligand's_intrinsic_charge_e": -0.5}, {"ligand": "OH", "count": 1, "distances_Å": {"Ta–O": 1.918}, "bond_order": 0.92, "relaxed_force_constant_N_per_m": 368, "ligand's_intrinsic_charge_e": -0.41}, {"ligand": "OtBu", "count": 2, "distances_Å": {"Ta–O": 1.89}, "bond_order": 0.94, "relaxed_force_constant_N_per_m": 401, "ligand's_intrinsic_charge_e": -0.36}], "angles_degrees": {"N–Ta–O": [109, 110], "O–Ta–O": [109, 110]}, "centre's_charge_e": {"intrinsic": 1.62, "Bader": 2.76}, "dipole_moment_D": 1.64, "highest_filled_level_eV": -6.8, "orbital_gap_eV": 6.47, "zero_point_energy_kJ_per_mol": 881.2, "entropy_at_298_K_J_per_mol_K": 633, "strongest_harmonic_infrared_bands_[cm⁻¹,km/mol]": [[568, 151], [1024, 483], [1212, 247], [1383, 288], [3136, 226]], "atoms_Å": "Ta 0.000 0.000 0.000; C -0.405 2.762 -2.901; C -0.376 2.848 -1.383; N -0.228 1.581 -0.758; H 0.515 2.310 -3.278; H -0.505 3.755 -3.344; H -1.244 2.151 -3.238; H -1.298 3.329 -1.031; H 0.445 3.510 -1.077; O -0.654 0.054 1.802; H -1.038 0.797 2.261; C 3.072 0.042 -1.988; C 3.102 0.034 -0.467; C 4.149 -0.939 0.049; C 3.348 1.435 0.072; O 1.842 -0.422 0.004; H 2.856 -0.959 -2.367; H 4.030 0.368 -2.396; H 2.295 0.722 -2.343; H 3.942 -1.945 -0.319; H 5.147 -0.645 -0.282; H 4.137 -0.962 1.139; H 3.344 1.425 1.164; H 2.564 2.111 -0.272; H 4.313 1.817 -0.266; C -2.082 -3.046 -2.116; C -1.674 -1.582 -2.151; C -0.788 -1.297 -3.354; C -2.898 -0.679 -2.153; O -0.924 -1.331 -0.972; H -1.197 -3.684 -2.083; H -2.685 -3.249 -1.230; H -2.665 -3.306 -3.001; H 0.101 -1.929 -3.325; H -0.472 -0.252 -3.349; H -1.321 -1.493 -4.286; H -2.590 0.367 -2.120; H -3.519 -0.885 -1.279; H -3.498 -0.839 -3.050"}}, {"species": "Me2C=CH2", "name": "isobutene", "formula": "C4H8", "smiles": "C=C(C)C", "spin": "singlet"}], "run_times": ["search over shapes, conformers and spins, with the learned potential OrbMol-v2, 3 runs (12 to 51 atoms): 18 to 1,253 s each on 4 vCPUs (AMD EPYC, Intel Xeon).", "PBE0-D3(BJ) relaxations and vibrations, in the DFT code (51 atoms): 1,288 s on 32 vCPUs (Intel Xeon).", "single points in four functionals, with PBE0's charges and bond orders, in the DFT code, 2 runs (51 atoms): 329 to 382 s each on 32 vCPUs (AMD EPYC).", "PBE0-D3(BJ) relaxations and vibrations, in the DFT code (39 atoms): 826 s on 16 vCPUs (AMD EPYC).", "single points in four functionals, with PBE0's charges and bond orders, in the DFT code (39 atoms): 459 s on 16 vCPUs (AMD EPYC).", "PBE0-D3(BJ) relaxations and vibrations, in the DFT code (12 atoms): 16 s on 4 vCPUs (AMD EPYC).", "single points in four functionals, with PBE0's charges and bond orders, in the DFT code (12 atoms): 53 s on 4 vCPUs (AMD EPYC).", "PBE0 single points without and with spin–orbit coupling, in the DFT code, 3 runs (39 to 51 atoms): 37 to 63 s each on 16 vCPUs (AMD EPYC).", "PBE0 single points without and with spin–orbit coupling, in the DFT code (12 atoms): 4 s on 4 vCPUs (AMD EPYC).", "search for the saddle point, with the learned potential OrbMol-v2 (51 atoms): 2,673 s on 4 vCPUs (AMD EPYC).", "PBE0-D3(BJ) saddle search and vibrations, in the DFT code (51 atoms): 554 s on 32 vCPUs (AMD EPYC)."]}